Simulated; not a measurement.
{"material": "amorphous SiO₂/largely crystalline HfO₂ with an oxide layer of U, at 10.9×10¹⁴ cations/cm²", "family": "thinner and thicker dipole layers between amorphous silica and largely crystalline hafnia", "design": {"dopant": "U", "codopant": null, "share": 50, "cations": 12}, "added_cations_1e14_per_cm2": {"U": 10.88}, "method": "Learned potentials made this structure. NEP89 quenched the two films, and PET-MAD relaxed them, and then, with every mass set to 25 u, melted the middle of the stack at 5000 K, held it at 3200 K for 4.5 ps, cooled it to 1400 K in 9 ps and then to 100 K, and relaxed it. r²SCAN at 500 eV (PAW, Γ point, dipole correction) then relaxed it for up to 12 steps, towards 0.12 eV/Å. Atoms tagged 0 stayed where the potentials put them, and those tagged 2 moved as one body. The undoped stacks' and crystalline oxides' values were calculated beforehand in the DFT code, with the same PAW files. A threshold shift is the vacuum step of a blank, which is the same stack with a layer of HfO₂, less this stack's. The blank's layer has as many cations as this one. What HSE06 adds to the blank is taken from a blank with eight. No cell was tested for whether bonds still join the silica to the hafnia.", "check_against_measurements": "At this dose the method failed its check. With La, Al and Y, mean shifts from the blank were 0.37 V off, where predicting no shift gives 0.29, though the three came out in the measured order. From the stack with no layer, which wasn't the check's zero, they were 0.20 V off. The measured values were interpolated or scaled from other doses, and the other elements and quantities are unchecked at this one. No measured shift was compared for U.", "limits": "There is no silicon channel, gate metal or fixed charge, and the layer was put at the interface by hand. The potentials have no explicit long-range electrostatics. PET-MAD's energies favour large dipoles more than r²SCAN's do, so it probably exaggerates differences between layers. The slab's free faces can set its gap. The melt's height is fixed by an assumed volume for each oxide, which the added thickness mostly repeats.", "note": "This is one small glass. Its step scatters from glass to glass by 0.6 to 1.2 V, depending on the layer, so only the mean of many is a prediction. A state's shares are as the DFT code divides it among the atoms, and another division would give other shares.", "zero_of_the_shifts": "The blank only adds HfO₂ to HfO₂, which should shift nothing, yet its vacuum step lies 0.41 ± 0.05 V from that of the stack with no layer, for an unknown cause. So the zero of these shifts is unsure by about that much, and those from the blank were mostly more negative than the measured ones. This layer's mean shift is negative from the blank and positive from the stack with no layer, so the calculation doesn't show which way it moves a threshold.", "threshold_shift_of_all_cells_V": {"mean": -0.301, "standard_error": 0.068, "cells": 117, "mean_from_the_stack_with_no_layer": 0.096}, "r2SCAN": {"vacuum_step_hafnia_less_silica_eV": -0.527, "slab_gap_eV": 0.715, "highest_filled_state_shares": {"Si": 0.0, "O": 0.94, "Hf": 0.06, "U": 0.0}, "lowest_empty_state_shares": {"Si": 0.0, "O": 0.09, "Hf": 0.0, "U": 0.91}, "threshold_shift_V": -0.115, "largest_force_left_eV_per_angstrom": 0.562, "dopants": {"U": {"effective_coordination_number": 3.9, "oxygen_bond_angstrom": 1.974, "share_of_its_oxygens_on_Si": 0.2, "share_of_its_oxygens_on_Hf": 0.44}}, "Si_O_Si_bridges": 41, "oxygens_on_one_Si": 14, "O_O_bonds": 0}, "structure_from_the_learned_potentials": {"cell_angstrom": [10.5, 10.5, 33.0], "elements": "Si Si O O Si O Si O Si Si O O O O O O Si O O Si O O Si O O O O O Si O O O O Si O O Si Si O O Si O Si Si O O Si Si O O O O O O Si O O O O O O O Si O O Si O Si Si O O Si O O O O O O Hf O Hf O O O Hf O O O O O O O Hf O O Hf O O O Hf O Hf Hf Hf Hf O Hf O Hf Hf O Hf O O O O O Hf O O Hf Hf O O Hf Hf O O O O O O O O O Hf Hf O O O Hf O Hf Hf O O O U U O O O O O U U O O O O O U O O O O O O O U U O O O O U O U U U O O O O O O O U O O O O", "tags": "010100001110000111011110010011111110011000011100010101100011100111101110222111122111211111221222111121221221211221212112212121111211122211211112111111111111111111111111111111111111111111111111", "positions_angstrom": [[4.026, 0.804, 6.206], [8.074, 2.806, 12.315], [7.85, 9.579, 5.36], [8.033, 6.127, 9.922], [6.425, 9.243, 6.118], [7.815, 1.216, 8.574], [9.622, 6.257, 6.035], [5.628, 2.714, 8.853], [6.701, 8.839, 10.624], [2.775, 2.353, 10.66], [3.024, 6.43, 15.174], [0.784, 2.546, 5.515], [5.471, 4.987, 5.566], [0.204, 5.222, 5.335], [9.85, 6.064, 7.654], [7.06, 8.092, 11.996], [7.104, 2.361, 9.457], [1.932, 9.534, 9.197], [6.724, 6.075, 7.627], [6.577, 6.301, 9.216], [10.325, 4.673, 9.885], [3.434, 3.753, 10.168], [8.739, 4.716, 10.237], [9.876, 7.841, 5.688], [8.093, 5.905, 5.526], [5.724, 10.034, 11.058], [2.8, 4.302, 5.454], [1.184, 4.244, 7.528], [8.802, 7.953, 14.635], [7.09, 2.098, 11.113], [1.411, 6.643, 9.051], [1.83, 1.843, 9.446], [5.292, 2.064, 15.488], [4.667, 4.014, 9.155], [5.553, 5.191, 9.803], [3.598, 0.368, 7.739], [8.024, 10.09, 8.483], [1.749, 8.051, 9.899], [7.387, 5.069, 15.982], [4.524, 2.376, 6.05], [1.084, 0.961, 5.818], [5.212, 10.276, 5.734], [9.383, 9.387, 5.93], [0.606, 8.632, 12.609], [8.061, 3.636, 9.24], [3.279, 5.74, 12.447], [1.238, 4.073, 5.916], [2.177, 0.593, 8.528], [4.113, 4.438, 7.707], [6.176, 9.924, 13.854], [6.049, 7.687, 5.719], [6.024, 7.748, 9.634], [2.629, 0.649, 5.337], [8.062, 9.44, 9.947], [6.259, 8.371, 13.379], [6.734, 9.429, 7.72], [9.28, 9.691, 7.535], [1.032, 0.646, 7.406], [6.469, 0.449, 20.928], [0.692, 10.214, 12.872], [0.575, 8.203, 11.043], [10.432, 10.447, 5.237], [4.257, 4.004, 6.149], [8.482, 4.282, 11.763], [9.34, 6.928, 15.74], [3.342, 7.334, 12.315], [2.067, 8.005, 13.183], [0.467, 5.274, 8.548], [4.637, 4.639, 18.776], [9.851, 7.954, 13.382], [3.907, 1.239, 10.755], [6.55, 6.152, 6.033], [5.535, 9.781, 26.951], [8.001, 8.362, 25.609], [2.985, 9.905, 27.065], [4.417, 6.504, 22.727], [9.936, 2.171, 19.215], [7.163, 4.626, 22.282], [2.534, 6.233, 21.935], [0.008, 9.933, 27.108], [9.837, 1.358, 26.755], [9.119, 0.712, 21.764], [0.323, 8.213, 25.143], [10.448, 1.276, 15.181], [9.604, 4.696, 26.622], [3.062, 4.24, 18.854], [3.997, 2.191, 19.865], [7.958, 9.052, 19.9], [9.004, 5.882, 20.933], [0.164, 4.616, 24.944], [3.096, 6.562, 26.992], [8.025, 4.51, 25.438], [3.271, 2.276, 21.735], [0.6, 3.021, 26.901], [8.47, 6.388, 27.083], [6.756, 9.966, 25.382], [9.431, 1.983, 12.55], [4.987, 8.906, 19.479], [0.19, 1.295, 25.013], [4.974, 0.421, 19.623], [5.564, 1.306, 25.146], [0.004, 1.695, 22.935], [4.24, 8.244, 26.503], [1.93, 3.017, 25.376], [5.239, 4.669, 22.81], [2.753, 8.272, 25.089], [1.641, 9.968, 25.458], [6.852, 10.329, 23.4], [4.292, 1.058, 26.756], [7.171, 1.683, 22.453], [5.201, 2.572, 22.592], [9.662, 8.037, 26.66], [0.41, 6.448, 26.964], [5.618, 8.117, 24.801], [2.83, 4.81, 25.148], [2.939, 8.248, 21.726], [5.817, 1.748, 27.763], [1.99, 5.896, 18.29], [5.579, 4.678, 20.09], [8.687, 2.968, 27.464], [6.966, 6.336, 25.565], [9.024, 5.974, 17.428], [8.076, 0.878, 26.034], [1.158, 10.287, 23.311], [4.359, 4.945, 26.657], [8.445, 0.49, 19.84], [6.455, 7.898, 21.817], [10.104, 7.467, 18.412], [3.694, 0.189, 21.329], [3.516, 3.022, 26.826], [1.349, 1.324, 21.236], [8.37, 4.087, 18.275], [1.844, 2.648, 23.34], [5.588, 6.774, 26.939], [2.77, 1.154, 25.234], [1.723, 6.472, 25.394], [7.588, 4.542, 20.152], [10.382, 9.827, 19.749], [6.048, 4.301, 27.443], [5.478, 4.959, 24.848], [9.39, 7.815, 20.226], [3.383, 4.34, 21.867], [5.834, 7.703, 18.241], [6.877, 2.815, 26.524], [2.782, 9.987, 15.915], [8.505, 6.457, 23.839], [6.742, 0.606, 18.353], [7.528, 10.467, 16.516], [3.067, 4.293, 13.985], [7.144, 2.881, 13.615], [4.843, 4.646, 14.58], [2.539, 2.172, 14.753], [0.248, 8.272, 21.64], [7.465, 6.444, 18.733], [3.142, 8.252, 15.492], [9.42, 5.053, 23.049], [2.167, 7.695, 17.376], [0.288, 4.968, 17.878], [4.674, 7.839, 13.189], [8.688, 2.577, 23.506], [4.403, 2.767, 12.843], [5.181, 8.864, 22.599], [1.733, 6.339, 20.124], [9.268, 0.299, 17.726], [7.878, 1.918, 16.235], [2.647, 4.022, 16.395], [2.241, 9.783, 19.131], [10.376, 3.798, 22.086], [7.7, 2.596, 20.591], [0.774, 1.71, 13.609], [9.939, 2.747, 17.471], [1.413, 1.572, 17.474], [1.243, 4.184, 13.767], [4.129, 9.87, 23.624], [4.155, 0.82, 17.629], [5.054, 0.933, 12.516], [3.615, 0.028, 13.258], [6.459, 3.52, 15.612], [0.87, 9.589, 17.824], [3.277, 2.365, 17.056], [5.229, 3.69, 17.566], [3.143, 7.798, 10.78], [7.357, 8.679, 17.173], [0.326, 9.182, 16.173], [1.172, 6.187, 23.317], [4.448, 6.186, 18.264], [4.907, 8.254, 16.511], [1.634, 9.765, 21.375], [9.806, 3.661, 15.921], [8.624, 9.549, 15.059], [7.232, 7.519, 14.365], [1.814, 2.433, 11.971]]}, "structure_after_r2SCAN": {"cell_angstrom": [10.5, 10.5, 33.0], "elements": "Si Si O O Si O Si O Si Si O O O O O O Si O O Si O O Si O O O O O Si O O O O Si O O Si Si O O Si O Si Si O O Si Si O O O O O O Si O O O O O O O Si O O Si O Si Si O O Si O O O O O O Hf O Hf O O O Hf O O O O O O O Hf O O Hf O O O Hf O Hf Hf Hf Hf O Hf O Hf Hf O Hf O O O O O Hf O O Hf Hf O O Hf Hf O O O O O O O O O Hf Hf O O O Hf O Hf Hf O O O U U O O O O O U U O O O O O U O O O O O O O U U O O O O U O U U U O O O O O O O U O O O O", "tags": "010100001110000111011110010011111110011000011100010101100011100111101110222111122111211111221222111121221221211221212112212121111211122211211112111111111111111111111111111111111111111111111111", "positions_angstrom": [[4.026, 0.804, 6.206], [8.074, 2.753, 12.303], [7.85, 9.579, 5.36], [8.031, 6.126, 9.95], [6.425, 9.243, 6.118], [7.815, 1.216, 8.574], [9.622, 6.257, 6.035], [5.628, 2.714, 8.853], [6.706, 8.816, 10.626], [2.831, 2.367, 10.667], [2.598, 5.961, 15.445], [0.784, 2.546, 5.515], [5.471, 4.987, 5.566], [0.204, 5.222, 5.335], [9.85, 6.064, 7.654], [6.998, 8.046, 11.999], [7.106, 2.368, 9.437], [1.976, 9.506, 9.227], [6.724, 6.075, 7.627], [6.586, 6.3, 9.212], [10.324, 4.685, 9.895], [3.445, 3.781, 10.173], [8.74, 4.712, 10.253], [9.876, 7.841, 5.688], [8.093, 5.905, 5.526], [5.759, 10.037, 11.071], [2.8, 4.302, 5.454], [1.184, 4.244, 7.528], [8.787, 7.649, 14.547], [7.098, 2.077, 11.09], [1.443, 6.616, 9.004], [1.897, 1.837, 9.457], [5.287, 1.767, 15.472], [4.676, 4.023, 9.149], [5.564, 5.193, 9.807], [3.598, 0.368, 7.739], [8.024, 10.09, 8.483], [1.78, 7.994, 9.884], [7.247, 4.859, 15.98], [4.524, 2.376, 6.05], [1.084, 0.961, 5.818], [5.212, 10.276, 5.734], [9.383, 9.387, 5.93], [0.568, 8.431, 12.583], [8.06, 3.646, 9.243], [3.208, 5.55, 12.631], [1.238, 4.073, 5.916], [2.177, 0.593, 8.528], [4.113, 4.438, 7.707], [6.12, 9.714, 13.991], [6.049, 7.687, 5.719], [6.023, 7.75, 9.62], [2.629, 0.649, 5.337], [8.06, 9.432, 9.952], [6.195, 8.2, 13.403], [6.734, 9.429, 7.72], [9.28, 9.691, 7.535], [1.032, 0.646, 7.406], [6.39, 0.002, 20.752], [0.606, 10.01, 12.874], [0.581, 8.102, 11.001], [10.432, 10.447, 5.237], [4.257, 4.004, 6.149], [8.475, 4.238, 11.775], [9.352, 6.627, 15.639], [3.294, 7.128, 12.339], [2.013, 7.806, 13.187], [0.467, 5.274, 8.548], [4.648, 4.213, 18.798], [9.807, 7.685, 13.275], [4.052, 1.335, 10.751], [6.55, 6.152, 6.033], [5.642, 9.211, 26.757], [8.108, 7.791, 25.415], [3.093, 9.334, 26.87], [4.487, 6.016, 22.467], [9.849, 1.742, 18.913], [7.22, 4.035, 22.169], [2.528, 5.765, 21.698], [0.116, 9.362, 26.913], [9.944, 0.788, 26.56], [9.067, 0.226, 21.582], [0.434, 7.651, 24.958], [10.402, 1.113, 15.138], [9.711, 4.125, 26.428], [3.096, 3.786, 18.894], [3.771, 1.595, 19.493], [7.969, 8.685, 19.745], [9.06, 5.239, 20.821], [0.261, 4.029, 24.739], [3.204, 5.992, 26.798], [8.132, 3.94, 25.244], [3.173, 1.844, 21.575], [0.708, 2.451, 26.707], [8.577, 5.817, 26.888], [6.864, 9.396, 25.187], [9.42, 1.913, 12.55], [5.049, 8.332, 19.497], [0.285, 0.728, 24.809], [4.853, -0.168, 19.496], [5.672, 0.735, 24.952], [-0.002, 1.116, 22.753], [4.347, 7.674, 26.309], [2.037, 2.447, 25.181], [5.266, 4.155, 22.591], [2.86, 7.701, 24.894], [1.749, 9.397, 25.264], [6.952, 9.738, 23.183], [4.399, 0.488, 26.561], [7.104, 1.124, 22.341], [5.159, 2.081, 22.373], [9.769, 7.466, 26.465], [0.517, 5.877, 26.769], [5.752, 7.503, 24.579], [2.938, 4.239, 24.954], [3.002, 7.743, 21.471], [5.925, 1.178, 27.569], [2.046, 5.411, 18.052], [5.589, 4.231, 20.109], [8.795, 2.397, 27.269], [7.073, 5.766, 25.371], [8.998, 5.594, 17.279], [8.183, 0.307, 25.84], [1.216, 9.719, 23.085], [4.467, 4.375, 26.463], [8.357, 0.117, 19.667], [6.809, 7.194, 21.689], [9.924, 7.134, 18.349], [3.702, -0.177, 21.246], [3.623, 2.452, 26.632], [1.304, 0.855, 21.06], [8.314, 3.666, 18.082], [1.91, 2.086, 23.157], [5.696, 6.204, 26.745], [2.877, 0.583, 25.04], [1.831, 5.901, 25.2], [7.615, 4.019, 20.027], [10.419, 9.594, 19.522], [6.155, 3.73, 27.249], [5.567, 4.413, 24.625], [9.148, 7.223, 20.197], [3.37, 3.869, 21.688], [5.854, 7.224, 18.157], [6.984, 2.244, 26.33], [3.228, 9.587, 15.426], [8.613, 5.881, 23.682], [6.637, 0.158, 18.195], [7.383, 10.068, 16.357], [2.988, 4.052, 14.167], [7.093, 2.733, 13.582], [4.727, 4.418, 14.893], [2.443, 1.884, 14.674], [0.218, 7.806, 21.25], [7.482, 6.013, 18.714], [3.014, 7.83, 15.532], [9.404, 4.372, 22.951], [2.11, 7.382, 17.491], [0.238, 4.61, 17.737], [4.622, 7.65, 13.212], [8.673, 2.016, 23.383], [4.373, 2.699, 12.952], [5.412, 8.145, 22.374], [1.74, 5.784, 19.896], [9.16, -0.231, 17.51], [7.84, 1.554, 16.15], [2.486, 3.538, 16.57], [2.332, 9.36, 19.119], [10.377, 3.146, 21.939], [7.682, 2.09, 20.427], [0.774, 1.511, 13.537], [9.912, 2.417, 17.204], [1.41, 1.031, 17.395], [1.166, 3.932, 13.879], [4.313, 9.154, 23.336], [4.176, 0.232, 17.468], [5.118, 0.917, 12.514], [3.603, 0.022, 12.99], [6.435, 3.224, 15.656], [0.636, 9.16, 17.813], [3.278, 1.876, 17.277], [5.261, 3.226, 17.626], [3.131, 7.622, 10.809], [7.274, 8.259, 17.012], [0.815, 8.908, 15.978], [1.234, 5.663, 23.119], [4.464, 5.714, 18.21], [4.831, 7.7, 16.473], [1.746, 9.282, 21.156], [9.615, 3.498, 15.76], [8.692, 9.233, 15.039], [7.203, 7.276, 14.295], [1.854, 2.37, 11.957]]}, "run_times": ["melt and quench of 2 cells with the learned potential PET-MAD, 64 runs (192 atoms): 3,184 to 7,906 s each on 4 vCPUs (AMD EPYC, Intel Xeon).", "r²SCAN relaxation, 128 runs (192 atoms): 1,016 to 10,690 s each on 16 vCPUs (AMD EPYC, Intel Xeon).", "HSE06 single point, 4 runs (192 atoms): 844 to 1,442 s each on 16 vCPUs (AMD EPYC)."]}